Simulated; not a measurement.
{"material": "amorphous SiO₂/largely crystalline HfO₂ with an oxide layer of 50% Sc and 50% Sr", "family": "dipole layers between amorphous silica and largely crystalline hafnia", "design": {"dopant": "Sr", "codopant": "Sc", "share": 50}, "added_cations_1e14_per_cm2": {"Sc": 3.63, "Sr": 3.63}, "method": "Learned potentials made this structure. NEP89 quenched the two films, and PET-MAD relaxed them, and then, with every mass set to 25 u, melted the middle of the stack at 5000 K, held it at 3200 K for 4.5 ps, cooled it to 1400 K in 9 ps and then to 100 K, and relaxed it. r²SCAN at 500 eV (PAW, Γ point, dipole correction) then relaxed it for up to 12 steps, towards 0.12 eV/Å. Atoms tagged 0 stayed where the potentials put them, and those tagged 2 moved as one body. The undoped stacks' and crystalline oxides' values were calculated beforehand in the DFT code, with the same PAW files. A threshold shift is the vacuum step of a blank, which is the same stack with a layer of HfO₂, less this stack's.", "check_against_measurements": "This method missed its check: for six elements, differences between mean shifts were 0.32 V off, where 0.25 was allowed and predicting no change gives 0.44. That supports a large change's direction, and not its size. The other quantities are unchecked. Measured with Sc alone, in other stacks: −0.05 V for a whole film of its oxide, with fixed charge taken out (Adachi et al., ECS Transactions 11(4), 157, 2007). Measured with Sr alone, in other stacks: the most negative of five caps of unknown dose (Kirsch et al., Applied Physics Letters, 2008), whose shifts were 0.25 to 0.6 V in size (Sivasubramani et al., VLSI Symposium 2007).", "limits": "There is no silicon channel, gate metal or fixed charge, and the layer was put at the interface by hand. The potentials have no explicit long-range electrostatics. PET-MAD's energies favour large dipoles more than r²SCAN's do, so it probably exaggerates differences between layers. The slab's free faces can set its gap. The melt's height is fixed by an assumed volume for each oxide, which the added thickness mostly repeats.", "note": "This is one small glass. Its step scatters from glass to glass by 0.6 to 1.2 V, depending on the layer, so only the mean of many is a prediction. A state's shares are as the DFT code divides it among the atoms, and another division would give other shares.", "zero_of_the_shifts": "The blank only adds HfO₂ to HfO₂, which should shift nothing, yet its vacuum step lies 0.26 ± 0.05 V from that of the stack with no layer, for an unknown cause. So the zero of these shifts is unsure by about that much, and those from the blank were mostly more negative than the measured ones.", "threshold_shift_of_all_cells_V": {"mean": -0.715, "standard_error": 0.079, "cells": 128, "mean_from_the_stack_with_no_layer": -0.45}, "r2SCAN": {"vacuum_step_hafnia_less_silica_eV": -0.615, "slab_gap_eV": 4.313, "highest_filled_state_shares": {"O": 0.95, "Si": 0.0, "Hf": 0.05, "Sc": 0.0, "Sr": 0.0}, "lowest_empty_state_shares": {"O": 0.53, "Si": 0.07, "Hf": 0.06, "Sc": 0.25, "Sr": 0.08}, "threshold_shift_V": -0.675, "largest_force_left_eV_per_angstrom": 0.093, "dopants": {"Sc": {"effective_coordination_number": 3.94, "oxygen_bond_angstrom": 2.022, "share_of_its_oxygens_on_Si": 0.67, "share_of_its_oxygens_on_Hf": 0.2}, "Sr": {"effective_coordination_number": 4.89, "oxygen_bond_angstrom": 2.503, "share_of_its_oxygens_on_Si": 0.63, "share_of_its_oxygens_on_Hf": 0.37}}, "Si_O_Si_bridges": 42, "oxygens_on_one_Si": 13, "O_O_bonds": 0}, "structure_from_the_learned_potentials": {"cell_angstrom": [10.5, 10.5, 29.0], "elements": "O O O Si O Si Si Si Si O O O Si O O Si O O Si O Si O O Si O Si O Si O Si O O O O O Si O O Si O Si O O O O O O Si O O O O O O O Si O Si Si Si Si O Si O O O O O Si O O O O Hf O Hf Hf O O O O O O O O O Hf Hf O O O Hf O Hf O O O O Hf O Hf O O O Hf O Hf Hf O O O O Hf Hf Hf O Hf Hf O Hf O O O Hf Hf Hf O O O Hf O Hf O O O O O O O O Hf O O O O Sc Sr Sc O Sr Sc O O O O O O O Sr Sc O Sr", "tags": "101001111001011111000011000010001111110101010010000100011110101101010100221221221222211121211122222122112111212212211112111122121221112121111222111111111111111111", "positions_angstrom": [[1.657, 7.596, 10.477], [8.64, 5.703, 7.62], [2.153, 9.795, 9.235], [5.654, 4.928, 6.81], [6.681, 10.021, 8.919], [5.975, 0.98, 9.213], [1.332, 4.41, 12.471], [3.089, 5.537, 14.813], [0.867, 6.208, 10.206], [6.353, 4.644, 8.256], [8.553, 8.902, 7.501], [2.675, 0.786, 12.481], [1.719, 0.686, 8.601], [8.58, 1.733, 11.847], [8.262, 6.884, 12.567], [9.178, 0.292, 11.326], [4.516, 1.013, 9.878], [0.23, 0.369, 11.712], [2.967, 1.622, 6.031], [2.766, 3.223, 5.72], [8.082, 9.222, 8.999], [2.188, 3.916, 8.089], [7.997, 7.973, 10.042], [1.47, 1.4, 11.69], [8.873, 7.211, 5.472], [7.969, 4.474, 8.466], [9.904, 9.843, 5.46], [2.728, 4.519, 6.674], [9.858, 6.127, 10.78], [0.227, 0.651, 6.001], [0.451, 7.987, 6.842], [4.494, 1.259, 5.538], [8.479, 4.19, 12.383], [9.061, 10.328, 9.763], [8.101, 4.133, 10.042], [2.729, 8.321, 9.47], [1.667, 1.68, 9.951], [6.208, 8.494, 11.868], [8.563, 2.838, 6.078], [3.862, 8.313, 12.744], [8.208, 5.837, 6.049], [6.902, 1.922, 10.135], [2.876, 1.287, 7.626], [6.307, 3.132, 12.33], [8.455, 3.114, 7.692], [5.592, 3.574, 5.944], [0.937, 2.85, 12.307], [9.53, 8.482, 6.288], [0.432, 0.506, 7.617], [6.58, 5.996, 6.001], [1.726, 0.815, 5.339], [2.591, 4.65, 13.449], [4.114, 5.325, 6.935], [0.811, 6.047, 8.628], [7.326, 1.817, 5.663], [7.779, 8.184, 11.658], [3.731, 3.365, 11.223], [4.775, 7.722, 11.571], [8.948, 9.755, 16.098], [1.43, 6.865, 7.376], [7.605, 3.014, 11.256], [1.761, 5.754, 6.225], [9.224, 5.593, 12.17], [0.072, 5.314, 13.148], [8.563, 4.352, 5.393], [7.618, 8.702, 16.181], [5.712, 1.647, 7.777], [4.19, 8.272, 10.142], [5.797, 2.002, 6.206], [8.501, 9.552, 12.164], [2.737, 7.598, 8.006], [9.898, 2.016, 5.697], [8.258, 3.034, 21.847], [9.732, 10.033, 23.232], [8.327, 0.799, 16.0], [9.734, 3.033, 23.232], [1.894, 8.283, 22.129], [6.853, 8.27, 20.018], [0.528, 4.781, 23.6], [3.008, 6.533, 21.844], [10.098, 9.079, 15.261], [5.728, 6.535, 21.65], [8.586, 1.284, 23.66], [3.335, 4.783, 23.658], [8.256, 6.536, 21.848], [9.363, 3.007, 17.846], [5.518, 3.075, 19.523], [3.005, 8.202, 18.063], [0.527, 8.284, 23.603], [4.384, 8.379, 19.51], [5.727, 10.034, 21.651], [5.488, 10.149, 19.591], [4.106, 3.007, 17.983], [0.269, 6.564, 19.488], [0.481, 3.032, 21.644], [5.776, 1.283, 23.607], [3.01, 3.034, 21.844], [8.587, 8.286, 23.661], [4.481, 3.032, 23.234], [4.319, 1.334, 19.946], [7.145, 1.285, 22.136], [3.334, 1.284, 23.657], [9.607, 8.318, 19.779], [1.822, 10.024, 18.008], [7.146, 4.784, 22.134], [4.085, 6.385, 17.965], [5.441, 6.462, 19.531], [0.365, 9.96, 19.484], [0.478, 10.032, 21.645], [4.339, 4.744, 19.789], [0.479, 6.534, 21.645], [8.588, 4.786, 23.66], [8.081, 8.22, 18.409], [7.143, 8.285, 22.137], [1.897, 4.782, 22.129], [1.613, 1.221, 20.019], [2.898, 4.693, 18.176], [2.932, 1.348, 18.457], [1.629, 4.833, 19.872], [4.478, 10.033, 23.235], [1.665, 8.274, 19.958], [8.155, 4.905, 16.024], [2.427, 7.027, 14.754], [8.18, 4.745, 18.072], [1.896, 1.284, 22.128], [9.732, 6.534, 23.232], [9.412, 9.834, 17.742], [5.776, 4.783, 23.604], [2.542, 4.802, 16.132], [4.479, 6.532, 23.234], [5.731, 3.033, 21.65], [8.152, 1.354, 18.218], [9.625, 4.8, 19.599], [6.878, 10.081, 18.122], [3.334, 8.283, 23.656], [4.386, 0.031, 17.8], [0.527, 1.284, 23.6], [6.906, 1.326, 19.967], [9.348, 6.636, 17.89], [6.872, 2.983, 17.963], [0.203, 3.034, 19.476], [3.006, 10.034, 21.845], [8.256, 10.034, 21.848], [5.775, 8.283, 23.61], [6.88, 4.782, 19.902], [3.322, 8.949, 14.435], [4.976, 0.822, 12.273], [4.723, 4.472, 12.465], [9.637, 1.189, 19.586], [0.134, 6.718, 15.714], [3.376, 2.863, 9.449], [4.837, 10.33, 14.593], [1.54, 6.734, 17.882], [1.608, 2.92, 18.065], [4.678, 5.355, 14.476], [4.174, 8.434, 16.278], [6.809, 6.561, 18.011], [1.628, 5.022, 11.001], [6.396, 6.539, 15.613], [5.585, 9.878, 16.315], [5.028, 6.149, 11.559], [8.355, 2.963, 14.622]]}, "structure_after_r2SCAN": {"cell_angstrom": [10.5, 10.5, 29.0], "elements": "O O O Si O Si Si Si Si O O O Si O O Si O O Si O Si O O Si O Si O Si O Si O O O O O Si O O Si O Si O O O O O O Si O O O O O O O Si O Si Si Si Si O Si O O O O O Si O O O O Hf O Hf Hf O O O O O O O O O Hf Hf O O O Hf O Hf O O O O Hf O Hf O O O Hf O Hf Hf O O O O Hf Hf Hf O Hf Hf O Hf O O O Hf Hf Hf O O O Hf O Hf O O O O O O O O Hf O O O O Sc Sr Sc O Sr Sc O O O O O O O Sr Sc O Sr", "tags": "101001111001011111000011000010001111110101010010000100011110101101010100221221221222211121211122222122112111212212211112111122121221112121111222111111111111111111", "positions_angstrom": [[1.85, 7.51, 10.489], [8.64, 5.703, 7.62], [2.108, 9.777, 9.229], [5.654, 4.928, 6.81], [6.681, 10.021, 8.919], [5.984, 0.98, 9.208], [1.476, 4.348, 12.358], [3.271, 5.763, 14.492], [0.963, 6.192, 10.19], [6.353, 4.644, 8.256], [8.553, 8.902, 7.501], [2.69, 0.604, 12.496], [1.719, 0.686, 8.601], [8.598, 1.715, 11.796], [8.364, 6.833, 12.582], [9.197, 0.272, 11.307], [4.509, 1.014, 9.838], [0.249, 0.35, 11.686], [2.967, 1.622, 6.031], [2.766, 3.223, 5.72], [8.082, 9.222, 8.999], [2.188, 3.916, 8.089], [8.052, 7.947, 10.014], [1.535, 1.308, 11.694], [8.873, 7.211, 5.472], [7.969, 4.474, 8.466], [9.904, 9.843, 5.46], [2.728, 4.519, 6.674], [9.979, 6.225, 10.824], [0.227, 0.651, 6.001], [0.451, 7.987, 6.842], [4.494, 1.259, 5.538], [8.662, 4.133, 12.315], [9.072, 10.324, 9.743], [8.163, 4.159, 10.021], [2.8, 8.343, 9.44], [1.701, 1.655, 9.972], [6.304, 8.351, 11.872], [8.563, 2.838, 6.078], [3.888, 8.304, 12.479], [8.208, 5.837, 6.049], [6.901, 1.941, 10.119], [2.876, 1.287, 7.626], [6.361, 3.338, 12.166], [8.455, 3.114, 7.692], [5.592, 3.574, 5.944], [1.081, 2.771, 12.387], [9.53, 8.482, 6.288], [0.432, 0.506, 7.617], [6.58, 5.996, 6.001], [1.726, 0.815, 5.339], [2.774, 4.771, 13.192], [4.114, 5.325, 6.935], [0.811, 6.047, 8.628], [7.326, 1.817, 5.663], [7.871, 8.13, 11.634], [3.75, 3.283, 11.211], [4.858, 7.749, 11.358], [9.322, 9.854, 15.585], [1.43, 6.865, 7.376], [7.678, 3.046, 11.218], [1.761, 5.754, 6.225], [9.355, 5.558, 12.151], [0.228, 5.233, 13.09], [8.563, 4.352, 5.393], [8.071, 8.72, 15.634], [5.712, 1.647, 7.777], [4.319, 8.408, 9.955], [5.797, 2.002, 6.206], [8.566, 9.506, 12.141], [2.737, 7.598, 8.006], [9.898, 2.016, 5.697], [8.579, 3.113, 21.306], [10.052, 10.112, 22.69], [8.667, 0.87, 15.515], [10.054, 3.112, 22.69], [2.215, 8.362, 21.587], [7.156, 8.344, 19.476], [0.848, 4.86, 23.058], [3.328, 6.612, 21.302], [10.545, 9.313, 14.752], [6.049, 6.614, 21.109], [8.907, 1.363, 23.119], [3.656, 4.862, 23.117], [8.577, 6.615, 21.306], [9.686, 3.054, 17.24], [5.839, 3.141, 18.991], [3.259, 8.265, 17.573], [0.848, 8.363, 23.061], [4.693, 8.469, 18.985], [6.048, 10.112, 21.109], [5.797, 10.219, 19.054], [4.425, 3.072, 17.461], [0.552, 6.646, 18.979], [0.802, 3.111, 21.102], [6.096, 1.362, 23.066], [3.33, 3.112, 21.302], [8.908, 8.364, 23.119], [4.802, 3.111, 22.692], [4.626, 1.407, 19.433], [7.465, 1.363, 21.594], [3.655, 1.363, 23.116], [9.905, 8.41, 19.263], [2.122, 10.12, 17.476], [7.467, 4.863, 21.592], [4.314, 6.466, 17.51], [5.744, 6.556, 18.989], [0.67, 10.036, 18.954], [0.799, 10.111, 21.103], [4.675, 4.803, 19.285], [0.8, 6.613, 21.104], [8.908, 4.865, 23.118], [8.379, 8.297, 17.876], [7.463, 8.364, 21.596], [2.217, 4.86, 21.587], [1.916, 1.304, 19.484], [3.22, 4.731, 17.726], [3.248, 1.415, 17.939], [1.935, 4.909, 19.354], [4.799, 10.112, 22.693], [1.972, 8.366, 19.436], [8.601, 5.043, 15.543], [2.521, 7.187, 14.427], [8.492, 4.822, 17.57], [2.216, 1.363, 21.586], [10.053, 6.613, 22.69], [9.74, 9.896, 17.235], [6.097, 4.862, 23.063], [2.781, 4.911, 15.746], [4.8, 6.611, 22.693], [6.051, 3.111, 21.108], [8.447, 1.411, 17.681], [9.942, 4.827, 19.056], [7.175, 10.126, 17.555], [3.655, 8.362, 23.115], [4.698, 0.125, 17.288], [0.847, 1.363, 23.058], [7.218, 1.385, 19.418], [9.607, 6.695, 17.447], [7.195, 3.058, 17.437], [0.512, 3.079, 18.934], [3.327, 10.112, 21.303], [8.576, 10.113, 21.306], [6.095, 8.362, 23.068], [7.202, 4.877, 19.358], [3.33, 9.182, 14.045], [4.992, 1.199, 12.195], [4.807, 4.616, 12.243], [9.935, 1.266, 19.044], [0.283, 6.903, 15.285], [3.391, 2.852, 9.415], [4.922, 10.48, 14.223], [1.75, 6.887, 17.37], [1.912, 2.978, 17.531], [4.845, 5.644, 14.098], [4.354, 8.526, 15.791], [7.065, 6.656, 17.427], [1.614, 4.863, 10.842], [6.847, 6.581, 14.969], [5.8, 9.889, 15.807], [5.027, 6.174, 11.14], [9.347, 3.018, 14.518]]}, "run_times": ["melt and quench of 2 cells with the learned potential PET-MAD, 64 runs (162 atoms): 1,805 to 4,701 s each on 4 vCPUs (AMD EPYC, Intel Xeon).", "r²SCAN relaxation, 128 runs (162 atoms): 118 to 1,779 s each on 16 vCPUs (AMD EPYC, Intel Xeon).", "HSE06 single point, 4 runs (162 atoms): 430 to 992 s each on 16 vCPUs (AMD EPYC, Intel Xeon)."]}